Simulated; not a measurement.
{"formula": "Sc2Zn3In", "space_group": "Fmmm", "property": "magnetic moments under pressure", "method": {"name": "r²SCAN, from cells of slightly less and more volume with the shape and atoms relaxed, at 0 K", "program": "dft", "known_error": "In our tests of r²SCAN on three strongly magnetic metals, the net moment's fall with pressure was within 12% of the measured one in two of them, but three times too small in YFe₂, and in 29 crystals whose d ln m/d ln V was 1 or more, another meta-GGA found no magnetic order in half, and typically differed by a factor of two in the rest."}, "caution": "The crystal's structure or ground state is in some doubt; see the notes after the results.", "structure": {"cell": {"a": 6.476, "b": 8.898, "c": 15.395}, "sites": [["Sc", "8f", 0.25, 0.25, 0.25], ["Sc", "8g", 0.245, 0, 0], ["Zn", "8i", 0, 0, 0.1616], ["Zn", "16m", 0, 0.2425, 0.0804], ["In", "8i", 0, 0, 0.3343]], "relaxed_in": "r²SCAN", "starting_structure": "a calculated one from the Alexandria database"}, "values": {"log_moment_slope_with_log_volume": -0.84, "hydrostatic_bulk_modulus_GPa": 80.0}, "ground_state": {"method": "r²SCAN", "program": "dft", "energy_above_hull_meV_per_atom": 24, "magnetic_order": "ferromagnetic"}, "notes_on_the_results": {"notes": ["With 2% less and more volume (steps of 0.02 in ln V), and the shape and atoms relaxed, in the same magnetic order, the pressure changes by +1.67 and −1.53 GPa, which is a bulk modulus of 80.0 GPa. Each 1% of volume changes a by 0.50%, b by 0.25% and c by 0.25%.", "The integral of the spin density's size, which is 0.13 μB per atom, changes by +1.59% when squeezed and by −1.75% when stretched, so d ln m/d ln V is −0.84. The net moment changes by +0.015 and −0.016 μB per formula unit.", "The remaining notes are on the crystal's structure and ground state.", "DFT often gives a metal weak moments that the real one lacks, so this one's may not be real."]}, "run_times": {"this_property": ["r²SCAN relaxation in a fixed cell, 6 runs (12 atoms, 384 k-points, spin-polarised): from 56 s to 86 s (both of those: 3 steps) on 16 vCPUs (Intel Xeon), summing to 6.7 min."]}}